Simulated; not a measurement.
{"material": "amorphous SiO₂/largely crystalline HfO₂ with an oxide layer of 75% In and 25% Sr", "family": "dipole layers between amorphous silica and largely crystalline hafnia", "design": {"dopant": "In", "codopant": "Sr", "share": 25}, "added_cations_1e14_per_cm2": {"In": 5.44, "Sr": 1.81}, "method": "Learned potentials made this structure. NEP89 quenched the two films, and PET-MAD relaxed them, and then, with every mass set to 25 u, melted the middle of the stack at 5000 K, held it at 3200 K for 4.5 ps, cooled it to 1400 K in 9 ps and then to 100 K, and relaxed it. r²SCAN at 500 eV (PAW, Γ point, dipole correction) then relaxed it for up to 12 steps, towards 0.12 eV/Å. Atoms tagged 0 stayed where the potentials put them, and those tagged 2 moved as one body. The undoped stacks' and crystalline oxides' values were calculated beforehand in the DFT code, with the same PAW files. A threshold shift is the vacuum step of a blank, which is the same stack with a layer of HfO₂, less this stack's.", "check_against_measurements": "This method missed its check: for six elements, differences between mean shifts were 0.32 V off, where 0.25 was allowed and predicting no change gives 0.44. That supports a large change's direction, and not its size. The other quantities are unchecked. No measured shift was compared for In. Measured with Sr alone, in other stacks: the most negative of five caps of unknown dose (Kirsch et al., Applied Physics Letters, 2008), whose shifts were 0.25 to 0.6 V in size (Sivasubramani et al., VLSI Symposium 2007).", "limits": "There is no silicon channel, gate metal or fixed charge, and the layer was put at the interface by hand. The potentials have no explicit long-range electrostatics. PET-MAD's energies favour large dipoles more than r²SCAN's do, so it probably exaggerates differences between layers. The slab's free faces can set its gap. The melt's height is fixed by an assumed volume for each oxide, which the added thickness mostly repeats.", "note": "This is one small glass. Its step scatters from glass to glass by 0.6 to 1.2 V, depending on the layer, so only the mean of many is a prediction. A state's shares are as the DFT code divides it among the atoms, and another division would give other shares.", "zero_of_the_shifts": "The blank only adds HfO₂ to HfO₂, which should shift nothing, yet its vacuum step lies 0.26 ± 0.05 V from that of the stack with no layer, for an unknown cause. So the zero of these shifts is unsure by about that much, and those from the blank were mostly more negative than the measured ones.", "threshold_shift_of_all_cells_V": {"mean": -0.549, "standard_error": 0.076, "cells": 127, "mean_from_the_stack_with_no_layer": -0.278}, "r2SCAN": {"vacuum_step_hafnia_less_silica_eV": -0.766, "slab_gap_eV": 3.28, "highest_filled_state_shares": {"O": 0.95, "Si": 0.0, "Hf": 0.04, "Sr": 0.0, "In": 0.01}, "lowest_empty_state_shares": {"O": 0.57, "Si": 0.04, "Hf": 0.06, "Sr": 0.01, "In": 0.32}, "threshold_shift_V": -0.524, "largest_force_left_eV_per_angstrom": 0.102, "dopants": {"In": {"effective_coordination_number": 4.95, "oxygen_bond_angstrom": 2.146, "share_of_its_oxygens_on_Si": 0.44, "share_of_its_oxygens_on_Hf": 0.85}, "Sr": {"effective_coordination_number": 5.54, "oxygen_bond_angstrom": 2.533, "share_of_its_oxygens_on_Si": 0.73, "share_of_its_oxygens_on_Hf": 0.45}}, "Si_O_Si_bridges": 39, "oxygens_on_one_Si": 17, "O_O_bonds": 0}, "structure_from_the_learned_potentials": {"cell_angstrom": [10.5, 10.5, 29.0], "elements": "O O O Si O Si Si Si Si O O O Si O O Si O O Si O Si O O Si O Si O Si O Si O O O O O Si O O Si O Si O O O O O O Si O O O O O O O Si O Si Si Si Si O Si O O O O O Si O O O O Hf O Hf Hf O O O O O O O O O Hf Hf O O O Hf O Hf O O O O Hf O Hf O O O Hf O Hf Hf O O O O Hf Hf Hf O Hf Hf O Hf O O O Hf Hf Hf O O O Hf O Hf O O O O O O O O Hf O O O Sr In O O In O O O O In O In Sr O In O O O In", "tags": "1010011110010111110000110000100011111101010100100001000111101011010101002212212212222111212111222221221121112122122111121111221212211121211112221111111111111111111", "positions_angstrom": [[2.94, 5.359, 10.271], [8.64, 5.703, 7.569], [4.27, 2.746, 17.789], [5.654, 4.928, 6.759], [6.681, 10.021, 8.869], [5.952, 0.95, 9.173], [7.901, 6.124, 15.239], [0.932, 8.258, 11.969], [1.683, 4.849, 9.321], [6.353, 4.644, 8.206], [8.553, 8.902, 7.451], [6.332, 6.093, 14.865], [1.719, 0.686, 8.55], [6.43, 3.592, 12.155], [7.128, 8.131, 12.696], [8.514, 0.942, 10.516], [3.915, 7.778, 10.319], [9.538, 2.068, 10.992], [2.967, 1.622, 5.981], [2.766, 3.223, 5.67], [8.082, 9.222, 8.948], [2.188, 3.916, 8.039], [8.068, 8.172, 10.186], [0.589, 2.5, 10.878], [8.873, 7.211, 5.422], [7.969, 4.474, 8.416], [9.904, 9.843, 5.41], [2.728, 4.519, 6.624], [5.572, 5.702, 10.665], [0.227, 0.651, 5.951], [0.451, 7.987, 6.792], [4.494, 1.259, 5.488], [7.212, 1.748, 9.97], [9.144, 10.395, 9.463], [7.975, 4.577, 10.054], [2.607, 8.295, 9.467], [1.353, 1.587, 9.814], [3.772, 5.12, 15.954], [8.563, 2.838, 6.028], [1.152, 2.319, 12.364], [8.208, 5.837, 5.998], [4.777, 0.942, 10.206], [2.876, 1.287, 7.575], [4.612, 9.788, 13.764], [8.455, 3.114, 7.642], [5.592, 3.574, 5.894], [8.137, 4.829, 16.249], [9.53, 8.482, 6.238], [0.432, 0.506, 7.567], [6.58, 5.996, 5.951], [1.726, 0.815, 5.289], [2.365, 9.838, 9.16], [4.114, 5.325, 6.885], [0.811, 6.047, 8.578], [7.326, 1.817, 5.613], [8.218, 8.757, 11.741], [2.527, 3.808, 13.914], [1.568, 2.528, 13.912], [5.17, 10.367, 15.3], [1.43, 6.865, 7.326], [4.064, 6.303, 11.025], [1.761, 5.754, 6.175], [6.648, 4.569, 10.988], [0.703, 4.02, 10.304], [8.563, 4.352, 5.342], [1.798, 9.554, 12.421], [5.712, 1.647, 7.726], [1.331, 7.872, 10.443], [5.797, 2.002, 6.156], [7.978, 10.434, 11.734], [2.737, 7.598, 7.956], [9.898, 2.016, 5.647], [8.168, 3.091, 21.898], [9.642, 10.09, 23.282], [1.023, 5.786, 15.399], [9.644, 3.09, 23.282], [1.805, 8.34, 22.179], [5.37, 7.709, 17.901], [0.438, 4.838, 23.65], [2.918, 6.59, 21.895], [9.531, 3.131, 17.861], [5.639, 6.592, 21.701], [8.497, 1.341, 23.711], [3.246, 4.84, 23.709], [8.166, 6.593, 21.899], [9.673, 4.739, 19.976], [5.481, 3.09, 19.507], [2.533, 9.594, 14.252], [0.437, 8.34, 23.653], [6.972, 3.106, 18.081], [5.638, 10.09, 21.701], [5.443, 10.224, 19.645], [4.596, 4.991, 19.208], [0.682, 6.381, 19.426], [0.392, 3.089, 21.694], [5.686, 1.34, 23.658], [2.92, 3.09, 21.894], [8.498, 8.342, 23.711], [4.392, 3.089, 23.285], [4.279, 1.451, 19.909], [7.055, 1.341, 22.186], [3.245, 1.341, 23.708], [1.289, 7.139, 13.116], [1.17, 0.172, 17.745], [7.057, 4.841, 22.185], [7.556, 6.671, 18.404], [5.866, 6.567, 19.542], [0.157, 10.079, 19.451], [0.389, 10.089, 21.696], [6.92, 4.797, 20.059], [0.39, 6.59, 21.696], [8.498, 4.843, 23.71], [7.36, 8.545, 17.462], [7.053, 8.341, 22.188], [1.807, 4.838, 22.179], [1.611, 1.339, 20.016], [2.749, 5.776, 14.406], [2.909, 1.268, 18.389], [0.709, 9.245, 15.163], [4.389, 10.09, 23.286], [1.079, 8.336, 19.961], [8.748, 0.789, 16.456], [1.732, 4.754, 20.004], [8.361, 4.8, 18.48], [1.806, 1.34, 22.178], [9.642, 6.59, 23.282], [6.519, 8.466, 20.096], [5.687, 4.839, 23.655], [1.669, 3.052, 17.93], [4.39, 6.589, 23.285], [5.641, 3.089, 21.7], [8.111, 1.348, 18.222], [3.332, 7.769, 15.08], [9.564, 1.35, 19.639], [3.244, 8.34, 23.707], [3.661, 9.807, 18.761], [0.437, 1.341, 23.65], [6.804, 1.364, 20.045], [2.323, 6.71, 18.152], [9.015, 9.389, 18.517], [0.33, 3.066, 19.54], [2.917, 10.09, 21.895], [8.166, 10.091, 21.898], [5.685, 8.34, 23.66], [5.726, 3.598, 15.832], [3.028, 4.698, 17.858], [8.387, 7.567, 15.945], [9.796, 8.499, 12.181], [10.304, 4.317, 16.202], [10.134, 5.843, 17.801], [6.185, 9.123, 15.665], [4.023, 6.408, 12.666], [3.748, 10.225, 16.155], [0.182, 0.66, 15.952], [6.557, 10.409, 17.968], [10.316, 7.415, 14.688], [5.678, 1.24, 12.356], [8.992, 5.966, 14.068], [3.469, 8.263, 17.263], [5.683, 1.336, 14.996], [0.294, 2.662, 14.989], [2.125, 1.09, 14.479], [5.523, 7.776, 13.964]]}, "structure_after_r2SCAN": {"cell_angstrom": [10.5, 10.5, 29.0], "elements": "O O O Si O Si Si Si Si O O O Si O O Si O O Si O Si O O Si O Si O Si O Si O O O O O Si O O Si O Si O O O O O O Si O O O O O O O Si O Si Si Si Si O Si O O O O O Si O O O O Hf O Hf Hf O O O O O O O O O Hf Hf O O O Hf O Hf O O O O Hf O Hf O O O Hf O Hf Hf O O O O Hf Hf Hf O Hf Hf O Hf O O O Hf Hf Hf O O O Hf O Hf O O O O O O O O Hf O O O Sr In O O In O O O O In O In Sr O In O O O In", "tags": "1010011110010111110000110000100011111101010100100001000111101011010101002212212212222111212111222221221121112122122111121111221212211121211112221111111111111111111", "positions_angstrom": [[2.954, 5.37, 10.219], [8.64, 5.703, 7.569], [4.184, 2.896, 17.465], [5.654, 4.928, 6.759], [6.681, 10.021, 8.869], [5.936, 0.942, 9.161], [7.874, 6.205, 14.939], [0.912, 8.321, 11.857], [1.682, 4.857, 9.301], [6.353, 4.644, 8.206], [8.553, 8.902, 7.451], [6.314, 6.151, 14.557], [1.719, 0.686, 8.55], [6.452, 3.71, 12.171], [7.112, 8.136, 12.614], [8.508, 0.956, 10.494], [3.921, 7.814, 10.269], [9.523, 2.09, 10.967], [2.967, 1.622, 5.981], [2.766, 3.223, 5.67], [8.082, 9.222, 8.948], [2.188, 3.916, 8.039], [8.081, 8.162, 10.157], [0.565, 2.537, 10.816], [8.873, 7.211, 5.422], [7.969, 4.474, 8.416], [9.904, 9.843, 5.41], [2.728, 4.519, 6.624], [5.594, 5.751, 10.587], [0.227, 0.651, 5.951], [0.451, 7.987, 6.792], [4.494, 1.259, 5.488], [7.191, 1.749, 9.965], [9.138, 10.407, 9.445], [7.999, 4.605, 10.049], [2.608, 8.318, 9.434], [1.326, 1.613, 9.772], [3.814, 5.33, 15.756], [8.563, 2.838, 6.028], [1.216, 2.376, 12.248], [8.208, 5.837, 5.998], [4.748, 0.923, 10.17], [2.876, 1.287, 7.575], [4.576, 9.913, 13.549], [8.455, 3.114, 7.642], [5.592, 3.574, 5.894], [8.075, 4.92, 15.96], [9.53, 8.482, 6.238], [0.432, 0.506, 7.567], [6.58, 5.996, 5.951], [1.726, 0.815, 5.289], [2.387, 9.861, 9.151], [4.114, 5.325, 6.885], [0.811, 6.047, 8.578], [7.326, 1.817, 5.613], [8.214, 8.773, 11.7], [2.583, 3.867, 13.812], [1.577, 2.624, 13.789], [5.146, 10.481, 15.085], [1.43, 6.865, 7.326], [4.08, 6.33, 10.932], [1.761, 5.754, 6.175], [6.682, 4.662, 10.989], [0.666, 4.055, 10.258], [8.563, 4.352, 5.342], [1.75, 9.652, 12.243], [5.712, 1.647, 7.726], [1.304, 7.89, 10.347], [5.797, 2.002, 6.156], [7.984, 10.447, 11.705], [2.737, 7.598, 7.956], [9.898, 2.016, 5.647], [8.087, 3.24, 21.552], [9.561, 10.24, 22.937], [1.026, 5.855, 15.21], [9.563, 3.24, 22.937], [1.724, 8.489, 21.834], [5.297, 7.827, 17.585], [0.357, 4.988, 23.305], [2.837, 6.739, 21.549], [9.443, 3.249, 17.553], [5.558, 6.741, 21.355], [8.416, 1.491, 23.366], [3.165, 4.99, 23.363], [8.085, 6.743, 21.553], [9.598, 4.873, 19.645], [5.406, 3.235, 19.173], [2.502, 9.702, 14.066], [0.356, 8.49, 23.308], [6.888, 3.238, 17.744], [5.557, 10.24, 21.356], [5.384, 10.367, 19.318], [4.514, 5.134, 18.911], [0.588, 6.529, 19.098], [0.31, 3.239, 21.349], [5.605, 1.489, 23.312], [2.839, 3.24, 21.549], [8.416, 8.492, 23.366], [4.311, 3.238, 22.939], [4.213, 1.595, 19.569], [6.974, 1.491, 21.841], [3.164, 1.49, 23.362], [1.316, 7.215, 12.98], [1.121, 0.284, 17.44], [6.976, 4.991, 21.839], [7.488, 6.798, 18.09], [5.792, 6.7, 19.212], [0.092, 10.218, 19.135], [0.308, 10.238, 21.35], [6.843, 4.927, 19.722], [0.308, 6.74, 21.35], [8.417, 4.992, 23.365], [7.318, 8.67, 17.176], [6.972, 8.491, 21.842], [1.726, 4.988, 21.834], [1.54, 1.486, 19.675], [2.742, 5.863, 14.228], [2.855, 1.397, 18.054], [0.7, 9.315, 14.972], [4.308, 10.239, 22.94], [1.018, 8.481, 19.63], [8.658, 0.904, 16.124], [1.65, 4.892, 19.649], [8.276, 4.932, 18.163], [1.725, 1.49, 21.833], [9.561, 6.74, 22.937], [6.475, 8.612, 19.737], [5.605, 4.989, 23.31], [1.575, 3.178, 17.58], [4.308, 6.738, 22.94], [5.56, 3.239, 21.355], [8.036, 1.489, 17.893], [3.319, 7.897, 14.861], [9.493, 1.476, 19.302], [3.163, 8.49, 23.361], [3.584, 9.932, 18.498], [0.356, 1.491, 23.305], [6.734, 1.508, 19.701], [2.227, 6.841, 17.857], [8.972, 9.507, 18.183], [0.254, 3.193, 19.208], [2.836, 10.24, 21.55], [8.085, 10.241, 21.553], [5.604, 8.49, 23.314], [5.686, 3.743, 15.518], [2.937, 4.831, 17.58], [8.331, 7.659, 15.645], [9.789, 8.538, 12.122], [10.241, 4.411, 15.928], [10.048, 5.992, 17.471], [6.16, 9.229, 15.405], [4.03, 6.441, 12.554], [3.731, 10.36, 15.935], [0.095, 0.745, 15.68], [6.49, 10.54, 17.639], [10.308, 7.484, 14.552], [5.711, 1.343, 12.267], [9.031, 6.014, 13.832], [3.382, 8.387, 17.035], [5.685, 1.44, 14.78], [0.228, 2.774, 14.734], [2.082, 1.182, 14.376], [5.445, 7.865, 13.806]]}, "run_times": ["melt and quench of 2 cells with the learned potential PET-MAD, 64 runs (163 atoms): 2,027 to 4,912 s each on 4 vCPUs (AMD EPYC, Intel Xeon).", "r²SCAN relaxation, 127 runs (163 atoms): 136 to 1,043 s each on 16 vCPUs (AMD EPYC, Intel Xeon).", "HSE06 single point, 4 runs (163 atoms): 420 to 833 s each on 16 vCPUs (AMD EPYC, Intel Xeon)."]}